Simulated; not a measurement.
{"formula": "Ti3Zn5", "space_group": "Cmmm", "property": "magnetic moments under pressure", "method": {"name": "r²SCAN, from cells of slightly less and more volume with the shape and atoms relaxed, at 0 K", "program": "dft", "known_error": "In our tests of r²SCAN on three strongly magnetic metals, the net moment's fall with pressure was within 12% of the measured one in two of them, but three times too small in YFe₂, and in 29 crystals whose d ln m/d ln V was 1 or more, another meta-GGA found no magnetic order in half, and typically differed by a factor of two in the rest."}, "notes": ["The remaining notes are on the crystal's structure and ground state.", "r²SCAN can give a metal moments that are too large, or that the real one lacks, and can choose the wrong order."], "values": {"log_moment_slope_with_log_volume": 1.31, "hydrostatic_bulk_modulus_GPa": 108}, "structure": {"cell": {"a": 7.886, "b": 7.815, "c": 3.917}, "sites": [["Ti", "2a", 0, 0, 0], ["Ti", "4j", 0, 0.2503, 0.5], ["Zn", "2b", 0.5, 0, 0], ["Zn", "4e", 0.25, 0.25, 0], ["Zn", "4h", 0.2486, 0, 0.5]], "relaxed_in": "r²SCAN", "starting_structure": "a calculated one from the Alexandria database"}, "ground_state": {"method": "r²SCAN", "program": "dft", "energy_above_hull_meV_per_atom": 83, "magnetic_order": "antiferromagnetic"}, "notes_on_the_results": {"notes": ["With 2% less and more volume (steps of 0.02 in ln V), and the shape and atoms relaxed, in the same magnetic order, the pressure changes by +2.27 and −2.07 GPa, which is a bulk modulus of 108 GPa. Each 1% of volume changes a by 0.39%, b by 0.26% and c by 0.35%.", "The integral of the spin density's size, which is 0.35 μB per atom, changes by −2.55% when squeezed and by +2.68% when stretched, so d ln m/d ln V is 1.31."]}, "run_times": {"this_property": ["r²SCAN relaxation in a fixed cell, 7 runs (16 atoms, 378 k-points, spin-polarised): from 50 s (1 step) to 3.3 min (3 steps) on 16 vCPUs (Intel Xeon), summing to 12 min."]}}